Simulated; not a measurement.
{"formula": "LaScO3", "space_group": "Pnma", "property": "an insulator's quasiparticle gap, as photoemission measures it", "method": {"name": "G₀W₀, starting from the crystal as relaxed in r²SCAN", "program": "dft", "settings": {"start": "HSE06"}, "as_run": ["G₀W₀ from HSE06, by the DFT code, on the structure that r²SCAN relaxed in the DFT code, with the screening's full dependence on frequency and without spin–orbit coupling or phonons. G₀W₀'s gap includes the effect of the self-energy's off-diagonal terms."], "by_quantity": ["band gap, least direct gap: G₀W₀ from HSE06"], "in_general": "One step of many-body perturbation theory corrects a starting functional's band edges for screened exchange and correlation. Excitons, phonons and spin–orbit coupling, which usually lower absorption edges, are left out. Started from r²SCAN it averaged 0.1 eV above 24 simple solids' measured gaps, and started from HSE06 0.3, scattering by 0.2. Those tests extrapolated the basis, where this calculation takes the DFT code's correction for it, and their errors needn't hold where compact d or f levels form a band edge. None of these tests had the self-energy's off-diagonal terms. The DFT code calculates the quasiparticle levels. Our own scripts extrapolate them in k-points, apply the DFT code's correction for the incomplete basis and the effect of its off-diagonal terms, interpolate the corrections onto the crystal's denser bands, and for heavy atoms may estimate spin–orbit coupling from its effect in r²SCAN."}, "caution": "Some of these results are doubtful; see the notes after them.", "values": {"band_gap_by_G₀W₀_from_HSE06_in_eV": 6.99, "least_direct_gap_by_G₀W₀_from_HSE06_in_eV": 6.99, "excess_of_the_least_direct_gap_over_the_band_gap_by_G₀W₀_from_HSE06_in_eV": 0}, "structure": {"cell": {"a": 5.796, "b": 8.097, "c": 5.678}, "sites": [["La", "4c", 0.0438, 0.25, 0.4891], ["Sc", "4a", 0, 0, 0], ["O", "4c", 0.4679, 0.25, 0.598], ["O", "8d", 0.2042, 0.5522, 0.7043]], "relaxed_in": "r²SCAN", "starting_structure": "a measured one from the Crystallography Open Database"}, "notes_on_the_results": {"notes": ["G₀W₀ from HSE06, by the DFT code, on the structure that r²SCAN relaxed in the DFT code, with the screening's full dependence on frequency and without spin–orbit coupling or phonons. G₀W₀'s gap includes the effect of the self-energy's off-diagonal terms.", "Band gap by G₀W₀: 6.99 eV, direct, at Γ. Other k-points, in another valley or along a flat band, lie so near an edge in energy that whether the gap is direct is too close to tell. Taken at face value, the valence band is 0.03 eV lower at a point near k = (0.09, 0, 0.24) than at Γ, and the conduction band is 0.07 eV higher at a point near k = (0.13, 0.04, 0.21) than at Γ. Here k is in the reciprocal axes of the conventional cell.", "In HSE06, G₀W₀'s two edge states lie 5.85 eV apart. With bare exact exchange in place of HSE06's exchange and correlation they would lie 16.2 eV apart, so screening and the bands' mixing together take back 9.2 eV. The quasiparticles' weights Z are 0.79 at the top and 0.82 at the bottom.", "Convergence: 27 k-points, with the screening and the empty bands cut off at 100 eV, give an unconverged 6.84 eV between the two states that form the edges once the basis is corrected, but before the bands mix. Extrapolating the mesh, from 8 and 27 points, changes that by 0.00 eV. The DFT code's own correction for the incomplete basis, taken from two further runs on that finer mesh, one without it and one with it and with the program's own choice of bands and screening cutoff, changes it by +0.20 eV. The self-energy's off-diagonal terms, which let the bands mix, are from one more run on that mesh, with more bands, and change the gap by −0.05 eV. The numerical error is about ±0.26 eV, mostly from the basis. That error's share from the basis isn't measured for this crystal, but is taken as 40% of the correction, and at least 0.25 eV. That of the mixing is taken as 1% of the gap.", "HSE06 can mix the empty f levels of La with the d levels, which the off-diagonal terms can undo. The weights Z, the gaps between the same states and any remark on the bands' order are for the states before they mix. The compact f levels of La converge very slowly with the basis in GW, so where they form a band edge, the gap rests on the DFT code's correction for that basis, and may be off by a few tenths of an eV. Spin–orbit coupling changes r²SCAN's gap by under 0.02 eV.", "The self-energy's off-diagonal terms, which G₀W₀ usually leaves out, are included here. They change its band gap by −0.05 eV, and that figure may be off by an amount that isn't measured for this crystal."], "on_the_method": {"caveats": ["HSE06 can mix the empty f levels of La with the d levels, which the off-diagonal terms can undo. The weights Z, the gaps between the same states and any remark on the bands' order are for the states before they mix. The compact f levels of La converge very slowly with the basis in GW, so where they form a band edge, the gap rests on the DFT code's correction for that basis, and may be off by a few tenths of an eV.", "The self-energy's off-diagonal terms, which G₀W₀ usually leaves out, are included here. They change its band gap by −0.05 eV, and that figure may be off by an amount that isn't measured for this crystal.", "The numerical error is about ±0.26 eV, mostly from the basis. That error's share from the basis isn't measured for this crystal, but is taken as 40% of the correction, and at least 0.25 eV. That of the mixing is taken as 1% of the gap."], "uncertainty_of_the_calculation": {"band gap": "0.26 eV"}}}, "run_times": {"this_calculation": ["G₀W₀@HSE06 quasiparticle energies with their ground state (20 atoms, 8 k-points, 685 bands, 100 eV screening cutoff): 92 s on 4 vCPUs (AMD EPYC).", "G₀W₀@HSE06 quasiparticle energies with their ground state (20 atoms, 3×3×3 k-mesh, 685 bands, 100 eV screening cutoff): 86 s on 16 vCPUs (AMD EPYC).", "G₀W₀@HSE06 quasiparticle energies without the basis correction, with their ground state (20 atoms, 3×3×3 k-mesh, 685 bands, 100 eV screening cutoff): 2.7 min on 4 vCPUs (Intel Xeon).", "G₀W₀@HSE06 quasiparticle energies with the basis correction, with their ground state (20 atoms, 3×3×3 k-mesh, 512 bands, 100 eV screening cutoff): 4.1 min on 4 vCPUs (Intel Xeon).", "G₀W₀@HSE06 quasiparticle energies with the basis correction and off-diagonal terms, with their ground state (20 atoms, 3×3×3 k-mesh, 623 bands, 100 eV screening cutoff): 4.8 min on 4 vCPUs (Intel Xeon).", "r²SCAN single point with band energies (20 atoms, 36 k-points, bands at 8 k-points): 12 s on 4 vCPUs (AMD EPYC).", "r²SCAN+SOC single point with band energies (20 atoms, 36 k-points, with a search for the band edges over many further k-points): 24 s on 16 vCPUs (AMD EPYC).", "Together these used 83 vCPU-minutes."]}}